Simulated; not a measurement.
{"formula": "C11H19ClN2Pd", "space_group": "P-1", "property": "orbital make-up of the electronic states", "method": {"name": "r²SCAN+rVV10, with Löwdin's projections of the states", "program": "our DFT code", "known_error": "In our tests on 61 crystals, our DFT code and VASP agreed within 0.05 eV on a centre and 1 point on a share nine times in ten, but another choice of orbitals often changes a share by 10 to 60% of itself, and typically moves a centre by 0.1 eV, or by 0.3 for an early metal's d and 0.7 for a metal's p."}, "notes": ["Our DFT code projects the states on free atoms' orbitals, made orthogonal by Löwdin's method, and our own script averages over energy, so counts and shares are approximate.", "A shell's centre is the mean energy of the middle 80% of its filled states, over all its element's atoms, and its marks are the means around their 10% and 90% points. Its count includes its share of the bonds, so a formally empty shell has one too.", "Energies are from the valence-band top, and states are counted down to −12 eV. A shell may have gaps between its marks, so its centre is a mean and needn't be a level. Weight in a distant band can pull a mark far out, and the centre too.", "The shares of the highest filled and the lowest empty state are means over any states that are degenerate with them. Those within 0.3 eV can differ, since a flatter band nearby can outweigh that state.", "The rest of the states lies in shells that aren't named, such as most elements' outer s, or in no orbital, as between the atoms. Most metals' empty p shells aren't projected on, so their neighbours' counts and shares take in part of that weight.", "The remaining notes are on the crystal's structure and ground state.", "In a crystal of molecules, the gap in r²SCAN+rVV10 was typically 35 to 45% narrower than by G₀W₀ in our tests."], "caution": "Some of these results are doubtful; see the notes after them.", "values": {"filled_shells": {"N 2p": {"electrons_per_atom": 3.6, "centre_eV": -5.4, "lower_mark_eV": -10.0, "upper_mark_eV": -1.5}, "H 1s": {"electrons_per_atom": 0.7, "centre_eV": -5.44, "lower_mark_eV": -10.2, "upper_mark_eV": -3.1}, "Pd 4d": {"electrons_per_atom": 8.8, "centre_eV": -1.12, "lower_mark_eV": -4.3, "upper_mark_eV": -0.1}, "C 2p": {"electrons_per_atom": 2.9, "centre_eV": -5.04, "lower_mark_eV": -8.9, "upper_mark_eV": -2.2}, "Cl 3p": {"electrons_per_atom": 5.6, "centre_eV": -1.95, "lower_mark_eV": -3.5, "upper_mark_eV": -0.3}}, "shares_within_0.3_eV_of_the_valence_band_top_percent": {"Pd 4d": 63, "Cl 3p": 16, "C 2p": 10, "N 2p": 3, "H 1s": 1, "the rest": 7}, "shares_within_0.3_eV_of_the_conduction_band_bottom_percent": {"C 2p": 66, "N 2p": 24, "Pd 4d": 3, "H 1s": 1, "Cl 3p": 1, "the rest": 6}, "shares_of_the_highest_filled_state_percent": {"Pd 4d": 55, "C 2p": 18, "Cl 3p": 9, "N 2p": 6, "H 1s": 1, "the rest": 11}, "shares_of_the_lowest_empty_state_percent": {"C 2p": 66, "N 2p": 24, "Pd 4d": 3, "H 1s": 1, "Cl 3p": 1, "the rest": 6}}, "structure": {"cell": {"a": 7.688, "b": 8.198, "c": 10.283, "alpha": 90.22, "beta": 86.87, "gamma": 66.58}, "sites": [["N", "2i", 0.0723, 0.2295, 0.3966], ["N", "2i", 0.1894, 0.3186, 0.1657], ["H", "2i", 0.0403, 0.8577, 0.8574], ["H", "2i", 0.0664, 0.6761, 0.424], ["H", "2i", 0.1246, 0.0932, 0.0056], ["H", "2i", 0.1445, 0.9264, 0.12], ["H", "2i", 0.1329, 0.6568, 0.203], ["H", "2i", 0.1352, 0.0614, 0.6953], ["H", "2i", 0.1706, 0.3416, 0.0686], ["H", "2i", 0.3036, 0.584, 0.5203], ["H", "2i", 0.2665, 0.5787, 0.0538], ["H", "2i", 0.3144, 0.3626, 0.5324], ["H", "2i", 0.3371, 0.3801, 0.3093], ["H", "2i", 0.3853, 0.046, 0.1509], ["H", "2i", 0.3761, 0.6286, 0.1864], ["H", "2i", 0.3687, 0.6664, 0.8323], ["H", "2i", 0.3986, 0.8132, 0.5704], ["H", "2i", 0.4371, 0.4427, 0.6412], ["H", "2i", 0.4542, 0.8494, 0.3319], ["H", "2i", 0.4068, 0.8644, 0.8177], ["H", "2i", 0.4652, 0.7403, 0.9617], ["Pd", "2i", 0.0776, 0.5609, 0.7116], ["C", "2i", 0.0469, 0.2136, 0.5252], ["C", "2i", 0.1081, 0.0682, 0.1088], ["C", "2i", 0.1604, 0.066, 0.5911], ["C", "2i", 0.2176, 0.0992, 0.329], ["C", "2i", 0.2385, 0.1272, 0.1855], ["C", "2i", 0.2739, 0.5741, 0.1598], ["C", "2i", 0.3093, 0.4793, 0.5872], ["C", "2i", 0.3069, 0.9305, 0.5219], ["C", "2i", 0.3364, 0.383, 0.2027], ["C", "2i", 0.337, 0.9487, 0.3892], ["C", "2i", 0.4644, 0.7302, 0.8557], ["Cl", "2i", 0.2422, 0.3246, 0.8422]], "relaxed_in": "r²SCAN+rVV10", "starting_structure": "a measured one from the Crystallography Open Database"}, "ground_state": {"method": "r²SCAN+rVV10", "program": "our DFT code", "energy_above_hull_meV_per_atom": 135, "magnetic_order": "none"}, "notes_on_the_results": {"notes": ["What a shell has below the lowest energy that is counted, as in the 2s bands of N, O and F, is left out, so its count can be short. That limit may run through a band here, so the marks and centres of H 1s may depend on it.", "The remaining notes are on the crystal's structure and ground state.", "Its volume ends 8% smaller than in the measured structure from which it began. The calculation leaves out thermal and zero-point expansion."]}, "run_times": {"this_property": ["Our DFT code, r²SCAN+rVV10 single point with density of states (68 atoms, 48 k-points, 384-point k-mesh for the density of states): 2.3 min on 16 vCPUs (AMD EPYC)."]}}